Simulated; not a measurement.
{"formula": "LaY5In6", "space_group": "Immm", "property": "orbital make-up of the electronic states", "method": {"name": "r²SCAN, with Löwdin's projections of the states", "program": "our DFT code", "known_error": "In our tests on 61 crystals, our DFT code and VASP agreed within 0.05 eV on a centre and 1 point on a share nine times in ten, but another choice of orbitals often changes a share by 10 to 60% of itself, and typically moves a centre by 0.1 eV, or by 0.3 for an early metal's d and 0.7 for a metal's p."}, "notes": ["Our DFT code projects the states on free atoms' orbitals, made orthogonal by Löwdin's method, and our own script averages over energy, so counts and shares are approximate.", "A shell's centre is the mean energy of the middle 80% of its filled states, over all its element's atoms, and its marks are the means around their 10% and 90% points. Its count includes its share of the bonds, so a formally empty shell has one too.", "Energies are from the Fermi level, and states are counted down to −12 eV, or −17 for La 5d, Y 4d, In 5s and In 5p. A shell may have gaps between its marks, so its centre is a mean and needn't be a level. Weight in a distant band can pull a mark far out, and the centre too.", "Densities of states are of both spins, and are converged to about 5%, except beside narrow peaks and in dips. Those at the Fermi level are averaged over about 0.1 eV, so beside a steep edge they take in its tail.", "The rest of the states lies in shells that aren't named, such as most elements' outer s, or in no orbital, as between the atoms. Most metals' empty p shells aren't projected on, so their neighbours' counts and shares take in part of that weight.", "The d shells of La and Y are wide enough to take in part of the neighbours' states, so their weight in the filled states and at the Fermi level can be too high.", "The f shell of La is empty in the free atom, so its count is mixed in from other states, and its weight in the filled states and at the Fermi level depends much on the projection.", "These states are calculated without spin–orbit coupling, which would split In 5p."], "values": {"filled_shells": {"La 5d": {"electrons_per_atom": 2.4, "centre_eV": -1.98, "lower_mark_eV": -5.6, "upper_mark_eV": -0.3}, "La 4f": {"electrons_per_atom": 0.1, "centre_eV": -1.14, "lower_mark_eV": -3.3, "upper_mark_eV": -0.1}, "Y 4d": {"electrons_per_atom": 2.1, "centre_eV": -2.0, "lower_mark_eV": -5.6, "upper_mark_eV": -0.3}, "In 5s": {"electrons_per_atom": 1.2, "centre_eV": -5.83, "lower_mark_eV": -7.2, "upper_mark_eV": -3.2}, "In 5p": {"electrons_per_atom": 2.2, "centre_eV": -2.14, "lower_mark_eV": -5.1, "upper_mark_eV": -0.7}}, "states_at_the_fermi_level_per_eV_per_atom": 0.47, "mean_states_per_eV_per_atom_in_ranges_from_the_fermi_level": {"−1.5 to 0 eV": 0.59, "−0.3 to 0 eV": 0.5, "0 to 0.3 eV": 0.46, "0 to 1.5 eV": 1.06}, "shares_at_the_fermi_level_percent": {"Y 4d": 53, "In 5p": 21, "La 5d": 13, "In 5s": 5, "La 4f": 2, "the rest": 6}, "states_at_the_fermi_level_per_eV_per_atom_of_its_element": {"La 5d": 0.72, "La 4f": 0.1, "Y 4d": 0.59, "In 5s": 0.051, "In 5p": 0.2}}, "structure": {"cell": {"a": 5.379, "b": 7.523, "c": 16.134}, "sites": [["La", "2a", 0, 0, 0], ["Y", "2d", 0.5, 0, 0.5], ["Y", "4i", 0, 0, 0.331], ["Y", "4j", 0.5, 0, 0.1607], ["In", "4h", 0, 0.2325, 0.5], ["In", "8l", 0, 0.2586, 0.1712]], "relaxed_in": "r²SCAN", "starting_structure": "a calculated one from the Alexandria database"}, "ground_state": {"method": "r²SCAN", "program": "our DFT code", "energy_above_hull_meV_per_atom": 23, "magnetic_order": "none"}, "notes_on_the_results": {"notes": ["Within 1.5 eV of the Fermi level the density of states, per eV and atom and averaged over about 0.1 eV, is highest (1.65) at +0.75 eV. Within 1.5 eV of the Fermi level it is lowest (0.46) at +0.20 eV."]}, "run_times": {"this_property": ["Our DFT code, r²SCAN single point with density of states (12 atoms, 7×7×7 k-mesh, 13×13×13 k-mesh for the density of states): 63 s on 16 vCPUs (AMD EPYC)."]}}